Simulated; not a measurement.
{"material": "Ag(111) on NbN(001) (rock salt structure)", "family": "metal films on conducting carbides and nitrides", "design": {"metal": "Ag(111)", "substrate": "NbN(001)"}, "interface": "Ag(111) on NbN(001) (rock salt structure)", "metal_structure": "fcc", "model": "A clean film on a clean face, at 0 K. It is strained to a common cell with at least six of its atoms to a layer, and never to a smaller one or a multiple of that, even where the two lattices match, so it usually meets the face at many different sites. The work of adhesion is the work to part them, or twice the metal's surface energy if that is less. The contact angle follows from it by the Young–Dupré equation.", "method": "r²SCAN+rVV10 with PAW at 450 eV, in the DFT code. The learned potential PET-MAD searched for the face's reconstruction and the film's placing, and DFT relaxed the lowest that it found, with the ceramic's lower half held and the film's outer layers rigid. There is no dipole correction. Each material's crystal and surface energy, and an insulator's band edges, were calculated once beforehand, and aren't among this design's timed runs.", "check_against_measurements": {"summary": "The work of adhesion was compared with published wetting, mostly read at second hand (Samsonov 1980, Xiao 1996, Nicholas 1998, Frage 2002, and others). Nearly all is of liquid drops, whose works were divided by 0.78, the median ratio of the liquids' measured tensions to the calculated surface energies. Only six pairs on these crystals were scored, too few for a verdict. Changes between Ag, Cu, Co and Ni on TiN were 0.89 J/m² off, against 1.68 for predicting none. The one change of substrate was 2.7 J/m² off, against a single doubtful angle for Co on ZrN, so the least change is supported only for a change of metal. On TiN and TiC, Ag, Cu, Co and Sn came out 0.5 to 1.2 J/m² too high. Pairs that reacted in the laboratory or were disputed were left out, though some are allowed here, such as Co on TiC. The angle was not scored, and the height is unchecked. Those six are all on the rock salt structure. Two that were found later, Cu on Mo₂C and Ag on Ti₂SnC, were missed by 0.1 and 0.2 J/m². The second was calculated to wet fully, so its value is just twice silver's surface energy. The other structures are unchecked, as are films of Sb, Bi and compounds.", "properties": {"work of adhesion": {"bar": "missed, with an error in a change of 1.30 J/m² where at most 0.45 was allowed, on 4 independent changes where 8 were needed", "least_change_taken_as_resolved": "1.5 J/m²"}}}, "caution": "Some of these results are doubtful; see the notes after them.", "work_of_adhesion_J_per_m2": 1.65, "work_to_part_J_per_m2": 1.65, "work_to_part_before_sides_relax_J_per_m2": 1.93, "work_to_part_by_PET_MAD_J_per_m2": 0.91, "given_back_as_sides_relax_J_per_m2": {"film": 0.01, "ceramic": 0.28}, "contact_angle_degrees": 71, "metal_surface_energy_J_per_m2": 1.24, "ceramic_surface_energy_mean_of_both_faces_J_per_m2": 1.52, "first_layer_above_highest_ceramic_atom_angstrom": 2.66, "first_layer_to_nearest_ceramic_atom": {"Ag–N": {"least_angstrom": 2.6, "mean_angstrom": 3.01, "film_atoms": 16, "film_atoms_near_the_least": 6, "near_means_within_angstrom": 0.35}, "Ag–Nb": {"least_angstrom": 2.97, "mean_angstrom": 3.09, "film_atoms": 16, "film_atoms_near_the_least": 15, "near_means_within_angstrom": 0.35}}, "in_the_top_angstrom_of_a_cell_of_the_bare_face": "1 N and 1 Nb", "area_angstrom2": 106.6, "film_principal_strains": [-0.0217, -0.0528], "angle_as_laid_between_film_shortest_in_plane_bond_and_face_shortest_repeat_degrees": 4.1, "k_mesh": [3, 3, 1], "structure_relaxed_by_PET_MAD": {"cell_angstrom": [[3.113, 9.34, 0.0], [-9.34, 6.227, 0.0], [0.0, 0.0, 27.942]], "elements": ["N", "N", "N", "N", "N", "N", "N", "N", "N", "N", "N", "Nb", "Nb", "Nb", "Nb", "Nb", "Nb", "Nb", "Nb", "Nb", "Nb", "Nb", "N", "N", "N", "N", "N", "N", "N", "N", "N", "N", "N", "Nb", "Nb", "Nb", "Nb", "Nb", "Nb", "Nb", "Nb", "Nb", "Nb", "Nb", "N", "N", "N", "N", "N", "N", "N", "N", "N", "N", "N", "Nb", "Nb", "Nb", "Nb", "Nb", "Nb", "Nb", "Nb", "Nb", "Nb", "Nb", "N", "N", "N", "N", "N", "N", "N", "N", "N", "N", "N", "Nb", "Nb", "Nb", "Nb", "Nb", "Nb", "Nb", "Nb", "Nb", "Nb", "Nb", "Ag", "Ag", "Ag", "Ag", "Ag", "Ag", "Ag", "Ag", "Ag", "Ag", "Ag", "Ag", "Ag", "Ag", "Ag", "Ag", "Ag", "Ag", "Ag", "Ag", "Ag", "Ag", "Ag", "Ag", "Ag", "Ag", "Ag", "Ag", "Ag", "Ag", "Ag", "Ag", "Ag", "Ag", "Ag", "Ag", "Ag", "Ag", "Ag", "Ag", "Ag", "Ag", "Ag", "Ag", "Ag", "Ag", "Ag", "Ag", "Ag", "Ag", "Ag", "Ag", "Ag", "Ag", "Ag", "Ag", "Ag", "Ag", "Ag", "Ag", "Ag", "Ag", "Ag", "Ag"], "positions_angstrom": [[-4.687, 7.791, 5.5], [-4.687, 10.904, 5.5], [-4.687, 14.018, 5.5], [-1.573, 4.677, 5.5], [-1.573, 7.791, 5.5], [-1.573, 10.904, 5.5], [-4.687, 4.677, 5.5], [-7.8, 7.791, 5.5], [1.54, 4.677, 5.5], [1.54, 7.791, 5.5], [-1.573, 1.564, 5.5], [-6.245, 6.233, 5.794], [-6.245, 9.346, 5.794], [-6.245, 12.46, 5.794], [-3.132, 3.12, 5.794], [-3.132, 6.233, 5.794], [-3.132, 9.346, 5.794], [-3.132, 12.46, 5.794], [3.095, 9.346, 5.794], [-0.018, 3.12, 5.794], [-0.018, 6.233, 5.794], [-0.018, 9.346, 5.794], [-6.227, 6.227, 7.846], [-6.227, 9.34, 7.846], [-6.227, 12.454, 7.846], [-3.113, 3.114, 7.846], [-3.113, 6.227, 7.846], [-3.113, 9.34, 7.846], [-3.113, 12.454, 7.846], [0.0, 0.0, 7.846], [0.0, 3.114, 7.846], [0.0, 6.227, 7.846], [0.0, 9.34, 7.846], [-4.67, 7.784, 7.847], [-4.67, 10.897, 7.847], [-4.67, 14.01, 7.847], [-1.557, 4.67, 7.847], [-1.557, 7.784, 7.847], [-1.557, 10.897, 7.847], [-4.67, 4.67, 7.847], [-7.784, 7.784, 7.847], [1.557, 4.67, 7.847], [1.557, 7.784, 7.847], [-1.557, 1.557, 7.847], [-4.703, 7.712, 10.064], [-4.547, 11.051, 10.063], [-4.776, 13.969, 10.057], [-1.516, 4.59, 10.06], [-1.613, 7.924, 10.057], [-1.575, 10.847, 10.061], [-4.586, 4.838, 10.052], [-7.653, 7.85, 10.058], [1.43, 4.638, 10.062], [1.638, 7.754, 10.058], [-1.678, 1.578, 10.053], [-6.293, 6.158, 10.204], [-6.125, 9.474, 10.184], [-6.255, 12.321, 10.166], [-3.227, 3.163, 10.205], [-2.968, 6.26, 10.189], [-3.249, 9.364, 10.178], [-2.995, 12.601, 10.178], [0.015, 0.123, 10.189], [-0.011, 2.964, 10.158], [-0.094, 6.319, 10.185], [0.044, 9.267, 10.21], [-6.191, 6.249, 12.361], [-6.26, 9.307, 12.366], [-6.214, 12.5, 12.293], [-3.076, 3.137, 12.343], [-3.141, 6.26, 12.316], [-3.076, 9.358, 12.301], [-3.138, 12.445, 12.335], [-9.355, 6.2, 12.348], [0.012, 3.13, 12.26], [0.053, 6.206, 12.331], [-0.03, 9.381, 12.348], [-4.682, 7.88, 12.24], [-4.721, 10.859, 12.251], [-4.616, 14.039, 12.238], [-1.568, 4.746, 12.237], [-1.51, 7.73, 12.256], [-1.546, 10.951, 12.236], [-4.69, 4.637, 12.252], [-7.831, 7.7, 12.238], [-7.676, 10.9, 12.236], [1.498, 7.855, 12.245], [-1.538, 1.563, 12.24], [-1.375, 6.033, 15.184], [-1.553, 3.314, 15.174], [1.363, 9.932, 15.206], [1.164, 7.21, 15.21], [-3.705, 7.59, 15.189], [-3.894, 4.858, 15.217], [-0.976, 11.474, 15.215], [-1.178, 8.751, 15.191], [-6.039, 9.153, 15.024], [-6.231, 6.421, 15.023], [-3.307, 13.034, 15.058], [-3.512, 10.316, 15.148], [0.969, 4.486, 15.212], [-8.564, 7.984, 15.204], [-5.638, 14.595, 15.164], [-5.846, 11.875, 15.085], [-0.435, 7.339, 17.65], [-0.628, 4.616, 17.646], [-0.82, 1.892, 17.65], [2.104, 8.505, 17.646], [-2.774, 8.899, 17.645], [-2.969, 6.175, 17.66], [-3.159, 3.449, 17.662], [-0.24, 10.063, 17.655], [-5.111, 10.443, 17.585], [-5.313, 7.725, 17.57], [-5.506, 5.006, 17.593], [-2.583, 11.624, 17.621], [-7.432, 12.008, 17.641], [-7.626, 9.281, 17.632], [-7.823, 6.551, 17.622], [-4.907, 13.164, 17.594], [0.506, 8.641, 20.089], [0.312, 5.917, 20.089], [0.117, 3.192, 20.089], [-0.077, 0.468, 20.089], [-1.829, 10.198, 20.089], [-2.023, 7.473, 20.089], [-2.218, 4.749, 20.089], [-2.412, 2.025, 20.089], [-4.164, 11.754, 20.089], [-4.358, 9.03, 20.089], [-4.553, 6.306, 20.089], [-4.748, 3.582, 20.089], [-6.499, 13.311, 20.089], [-6.693, 10.587, 20.089], [-6.888, 7.863, 20.089], [-7.083, 5.138, 20.089], [-1.31, 6.046, 22.442], [-1.504, 3.322, 22.442], [1.415, 9.938, 22.442], [1.22, 7.214, 22.442], [-3.645, 7.603, 22.442], [-3.839, 4.879, 22.442], [-0.92, 11.495, 22.442], [-1.115, 8.771, 22.442], [-5.98, 9.16, 22.442], [-6.174, 6.436, 22.442], [-3.256, 13.052, 22.442], [-3.45, 10.327, 22.442], [1.025, 4.49, 22.442], [-8.51, 7.992, 22.442], [-5.591, 14.608, 22.442], [-5.785, 11.884, 22.442]]}, "structure_relaxed_by_DFT": {"cell_angstrom": [[3.113, 9.34, 0.0], [-9.34, 6.227, 0.0], [0.0, 0.0, 27.942]], "elements": ["N", "N", "N", "N", "N", "N", "N", "N", "N", "N", "N", "Nb", "Nb", "Nb", "Nb", "Nb", "Nb", "Nb", "Nb", "Nb", "Nb", "Nb", "N", "N", "N", "N", "N", "N", "N", "N", "N", "N", "N", "Nb", "Nb", "Nb", "Nb", "Nb", "Nb", "Nb", "Nb", "Nb", "Nb", "Nb", "N", "N", "N", "N", "N", "N", "N", "N", "N", "N", "N", "Nb", "Nb", "Nb", "Nb", "Nb", "Nb", "Nb", "Nb", "Nb", "Nb", "Nb", "N", "N", "N", "N", "N", "N", "N", "N", "N", "N", "N", "Nb", "Nb", "Nb", "Nb", "Nb", "Nb", "Nb", "Nb", "Nb", "Nb", "Nb", "Ag", "Ag", "Ag", "Ag", "Ag", "Ag", "Ag", "Ag", "Ag", "Ag", "Ag", "Ag", "Ag", "Ag", "Ag", "Ag", "Ag", "Ag", "Ag", "Ag", "Ag", "Ag", "Ag", "Ag", "Ag", "Ag", "Ag", "Ag", "Ag", "Ag", "Ag", "Ag", "Ag", "Ag", "Ag", "Ag", "Ag", "Ag", "Ag", "Ag", "Ag", "Ag", "Ag", "Ag", "Ag", "Ag", "Ag", "Ag", "Ag", "Ag", "Ag", "Ag", "Ag", "Ag", "Ag", "Ag", "Ag", "Ag", "Ag", "Ag", "Ag", "Ag", "Ag", "Ag"], "positions_angstrom": [[-4.687, 7.791, 5.5], [-4.687, 10.904, 5.5], [-4.687, 14.018, 5.5], [-1.573, 4.677, 5.5], [-1.573, 7.791, 5.5], [-1.573, 10.904, 5.5], [-4.687, 4.677, 5.5], [-7.8, 7.791, 5.5], [1.54, 4.677, 5.5], [1.54, 7.791, 5.5], [-1.573, 1.564, 5.5], [-6.245, 6.233, 5.794], [-6.245, 9.346, 5.794], [-6.245, 12.46, 5.794], [-3.132, 3.12, 5.794], [-3.132, 6.233, 5.794], [-3.132, 9.346, 5.794], [-3.132, 12.46, 5.794], [3.095, 9.346, 5.794], [-0.018, 3.12, 5.794], [-0.018, 6.233, 5.794], [-0.018, 9.346, 5.794], [-6.227, 6.227, 7.846], [-6.227, 9.34, 7.846], [-6.227, 12.454, 7.846], [-3.113, 3.114, 7.846], [-3.113, 6.227, 7.846], [-3.113, 9.34, 7.846], [-3.113, 12.454, 7.846], [0.0, 0.0, 7.846], [0.0, 3.114, 7.846], [0.0, 6.227, 7.846], [0.0, 9.34, 7.846], [-4.67, 7.784, 7.847], [-4.67, 10.897, 7.847], [-4.67, 14.01, 7.847], [-1.557, 4.67, 7.847], [-1.557, 7.784, 7.847], [-1.557, 10.897, 7.847], [-4.67, 4.67, 7.847], [-7.784, 7.784, 7.847], [1.557, 4.67, 7.847], [1.557, 7.784, 7.847], [-1.557, 1.557, 7.847], [-4.661, 7.78, 10.074], [-4.552, 11.038, 10.034], [-4.762, 13.99, 10.052], [-1.54, 4.57, 10.061], [-1.576, 7.958, 10.06], [-1.54, 10.881, 10.078], [-4.58, 4.874, 10.027], [-7.661, 7.813, 10.058], [1.413, 4.651, 10.045], [1.6, 7.727, 10.064], [-1.693, 1.604, 10.055], [-6.268, 6.152, 10.178], [-6.169, 9.481, 10.169], [-6.249, 12.294, 10.125], [-3.251, 3.194, 10.142], [-2.932, 6.291, 10.135], [-3.188, 9.423, 10.214], [-2.988, 12.6, 10.176], [-0.028, 0.101, 10.174], [-0.008, 2.942, 10.148], [-0.132, 6.268, 10.171], [0.07, 9.296, 10.227], [-6.202, 6.261, 12.345], [-6.281, 9.279, 12.37], [-6.231, 12.464, 12.232], [-3.113, 3.103, 12.224], [-3.166, 6.234, 12.248], [-3.09, 9.275, 12.389], [-3.158, 12.402, 12.35], [-9.342, 6.141, 12.375], [0.005, 3.128, 12.266], [0.114, 6.205, 12.32], [-0.063, 9.391, 12.379], [-4.688, 7.893, 12.233], [-4.691, 10.832, 12.231], [-4.581, 13.996, 12.22], [-1.524, 4.778, 12.24], [-1.5, 7.668, 12.269], [-1.671, 10.844, 12.264], [-4.728, 4.618, 12.211], [-7.874, 7.669, 12.238], [-7.691, 10.84, 12.213], [1.498, 7.896, 12.243], [-1.509, 1.558, 12.245], [-1.36, 6.064, 15.044], [-1.546, 3.34, 15.005], [1.375, 9.965, 15.098], [1.177, 7.242, 15.121], [-3.692, 7.617, 15.082], [-3.882, 4.888, 15.073], [-0.971, 11.508, 15.09], [-1.16, 8.781, 15.082], [-6.022, 9.184, 14.975], [-6.215, 6.456, 14.934], [-3.297, 13.074, 15.001], [-3.497, 10.349, 15.058], [0.988, 4.514, 15.111], [-8.55, 8.013, 15.112], [-5.63, 14.626, 15.047], [-5.834, 11.906, 14.953], [-0.428, 7.355, 17.512], [-0.624, 4.633, 17.485], [-0.816, 1.913, 17.502], [2.112, 8.525, 17.512], [-2.764, 8.914, 17.515], [-2.958, 6.19, 17.515], [-3.147, 3.468, 17.506], [-0.232, 10.082, 17.516], [-5.1, 10.47, 17.468], [-5.299, 7.744, 17.458], [-5.488, 5.021, 17.472], [-2.57, 11.638, 17.503], [-7.424, 12.026, 17.506], [-7.62, 9.301, 17.513], [-7.813, 6.574, 17.494], [-4.9, 13.189, 17.464], [0.495, 8.654, 19.914], [0.3, 5.93, 19.914], [0.106, 3.205, 19.914], [-0.089, 0.481, 19.914], [-1.84, 10.211, 19.914], [-2.035, 7.486, 19.914], [-2.23, 4.762, 19.914], [-2.424, 2.038, 19.914], [-4.176, 11.767, 19.914], [-4.37, 9.043, 19.914], [-4.565, 6.319, 19.914], [-4.759, 3.595, 19.914], [-6.511, 13.324, 19.914], [-6.705, 10.6, 19.914], [-6.9, 7.876, 19.914], [-7.094, 5.151, 19.914], [-1.322, 6.059, 22.267], [-1.516, 3.335, 22.267], [1.403, 9.951, 22.267], [1.208, 7.227, 22.267], [-3.657, 7.616, 22.267], [-3.851, 4.892, 22.267], [-0.932, 11.508, 22.267], [-1.127, 8.784, 22.267], [-5.992, 9.173, 22.267], [-6.186, 6.449, 22.267], [-3.267, 13.065, 22.267], [-3.462, 10.34, 22.267], [1.014, 4.503, 22.267], [-8.521, 8.005, 22.267], [-5.602, 14.621, 22.267], [-5.797, 11.897, 22.267]]}, "notes_on_the_results": {"known_limit": "The work to part is the strained film's, while the metal's surface energy is the unstrained one. The contact angle, the cap on the work of adhesion and any interface energy therefore mix the two, and may be biased where the strain changes the film's area by over 5%, as it does in this cell. The size of that bias wasn't calculated. "}, "run_times": ["search of a film's placings with PET-MAD (152 atoms): 181 s on 16 vCPUs (AMD EPYC).", "r²SCAN+rVV10 relaxation of a slab, 5 runs (64 to 152 atoms): 62 to 1,585 s each on 16 vCPUs (AMD EPYC, Intel Xeon)."]}